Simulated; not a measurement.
{"formula": "C8H8DyNO9", "space_group": "P-1", "property": "relaxed structure and formation energy", "method": {"name": "r²SCAN+rVV10", "program": "our DFT code", "known_error": "On molecular and organic crystals with hydrogen in our tests, none with a Hubbard U, it put 14 formation energies 0.1 eV per atom below their measured enthalpies, and made volumes 5% too small, on average. Its competing phases and elements may have used one too. Put on one zero, their energies agreed within 0.13 meV per atom in nine of ten, but about one magnetic run in fifty ended in another state."}, "notes": ["The hull is built from a list of measured and predicted phases of these elements, in the same method. Most of those were relaxed by a learned potential and then loosely by DFT, which in a few left the potential's cell as it was.", "The formation energy leaves out zero-point energy, which matters with so much hydrogen, and in our tests those of compounds rich in N–H bonds lay 0.06 to 0.19 eV per atom below their measured enthalpies.", "An organic compound can lie far above the hull and still keep, since its bonds change only over high barriers.", "The groups are judged by their atoms' distances, and leave out bonds to metals.", "A label such as H1 counts that element's sites, in the structure's order.", "Our list of phases has no other structure of this formula, so none was compared.", "Dy is calculated as trivalent, with its 4f electrons held in the core, so their moment and levels are left out. Its PAW file is pslibrary's, regenerated with an added f projector that was set by agreement with VASP.", "Holding 4f in the core leaves false steps in formation energy from one lanthanide to the next. In our tests against measurement, and relative to La₂O₃, the sesquioxides in plain r²SCAN are bound too weakly by 0.4 eV for each Pr, 0.25 for Nd and 0.1 for Sm, and too strongly by up to 0.1 for Tb to Er and 0.2 for Tm. Gd's and Lu's, with 4f in the valence, are 0.15 and 0.2 too weak on that scale. The steps are smaller in alloys. The energy above the hull mostly cancels these steps. A frozen 4f shell overstates the lanthanides' contraction. In our r²SCAN tests against measured cells, insulators' volumes were typically 2% too large with Pr or Nd and 1 to 2% too small with Dy to Tm, against 0.5% too large with Y, La or Lu.", "The gap in r²SCAN+rVV10 is usually too narrow, but the 4f levels that are left out, above all Pr's and Tb's, can really lie inside a wide gap, and make the real one narrower still."], "structure": {"cell": {"a": 6.383, "b": 9.521, "c": 9.585, "alpha": 72.32, "beta": 78.04, "gamma": 80.44}, "sites": [["N", "2i", 0.2311, 0.0539, 0.4556], ["H", "2i", 0.058, 0.3545, 0.7105], ["H", "2i", 0.0186, 0.4046, 0.3397], ["H", "2i", 0.0342, 0.248, 0.8666], ["H", "2i", 0.1008, 0.3344, 0.0998], ["H", "2i", 0.1163, 0.2111, 0.5677], ["H", "2i", 0.2654, 0.9817, 0.555], ["H", "2i", 0.2747, 1.0053, 0.8047], ["H", "2i", 0.298, 0.8402, 0.8175], ["Dy", "2i", 0.4111, 0.7116, 0.2004], ["C", "2i", 0.091, 0.2955, 0.3342], ["C", "2i", 0.1374, 0.2549, 0.2023], ["C", "2i", 0.143, 0.1912, 0.4599], ["C", "2i", 0.2258, 0.1132, 0.1977], ["C", "2i", 0.272, 0.0046, 0.331], ["C", "2i", 0.2668, 0.0742, 0.0562], ["C", "2i", 0.382, 0.4828, 0.5178], ["C", "2i", 0.4462, 0.5597, 0.9394], ["O", "2i", 0.0514, 0.6944, 0.2095], ["O", "2i", 0.262, 0.5535, 0.4265], ["O", "2i", 0.2642, 0.9376, 0.7495], ["O", "2i", 0.2787, 0.1806, 0.9355], ["O", "2i", 0.2863, 0.9416, 0.055], ["O", "2i", 0.3292, 0.3853, 0.6373], ["O", "2i", 0.3476, 0.871, 0.3451], ["O", "2i", 0.3806, 0.6825, 0.9659], ["O", "2i", 0.4333, 0.5249, 0.8261]], "relaxed_in": "r²SCAN+rVV10", "before_relaxation": {"source": "a measured one from the Crystallography Open Database", "space_group": "P-1", "cell": {"a": 6.536, "b": 9.561, "c": 9.734, "alpha": 71.91, "beta": 78.8, "gamma": 80.31}, "sites": [["N", "2i", 0.2263, 0.0554, 0.4425], ["H", "2i", 0.0234, 0.3615, 0.7177], ["H", "2i", 0.0244, 0.3893, 0.3225], ["H", "2i", 0.0327, 0.241, 0.8417], ["H", "2i", 0.103, 0.324, 0.1046], ["H", "2i", 0.1091, 0.2184, 0.5307], ["H", "2i", 0.2587, 0.9948, 0.5232], ["H", "2i", 0.2687, 0.9188, 0.8275], ["H", "2i", 0.3146, 0.8558, 0.7123], ["Dy", "2i", 0.4088, 0.71, 0.1996], ["C", "2i", 0.0873, 0.2948, 0.3212], ["C", "2i", 0.1329, 0.2544, 0.1913], ["C", "2i", 0.1367, 0.1935, 0.4433], ["C", "2i", 0.2213, 0.1137, 0.1891], ["C", "2i", 0.2682, 0.0068, 0.3214], ["C", "2i", 0.269, 0.0748, 0.0487], ["C", "2i", 0.3857, 0.4806, 0.5168], ["C", "2i", 0.4405, 0.5584, 0.9421], ["O", "2i", 0.0465, 0.7021, 0.2175], ["O", "2i", 0.2701, 0.547, 0.4234], ["O", "2i", 0.2725, 0.9358, 0.736], ["O", "2i", 0.2862, 0.1817, 0.931], ["O", "2i", 0.2858, 0.9427, 0.0484], ["O", "2i", 0.3353, 0.3866, 0.6354], ["O", "2i", 0.3447, 0.8718, 0.3379], ["O", "2i", 0.3667, 0.6772, 0.9722], ["O", "2i", 0.4286, 0.5238, 0.8316]]}}, "values": {"formation_energy_eV_per_atom": -1.066, "energy_above_hull_meV_per_atom": 113, "band_gap_eV": 3.03, "gap_is_direct": false, "least_direct_gap_eV": 3.1, "density_g_per_cm3": 2.61, "volume_Å3_per_atom": 9.99, "magnetic_order_without_4f_moments": "none", "covalent_groups_of_non_metals_per_formula_unit": {"C6H4NO3": 1, "H2O": 2, "C2O4": 1}, "dimensions_of_bonding": 2, "is_polar": false, "nearest_neighbours_Å": {"H–O": 0.97, "N–H": 1.03, "H–C": 1.08, "C–O": 1.25, "C–C": 1.37, "Dy–O": 2.29}, "neighbours": {"N": "1 H at 1.03 Å and 2 C at 1.34 and 1.37 Å (C–N–C 125°)", "H1, H3 and H8": "1 O at 0.98 Å, facing 1 O at 1.76 to 1.82 Å (O–H···O 151 to 167°)", "H2, H4 and H5": "1 C at 1.08 to 1.09 Å", "H6": "1 N at 1.03 Å, facing 1 O at 1.78 Å (N–H···O 152°)", "H7": "1 O at 0.97 Å, facing 1 O at 2.30 Å (O–H···O 126°)", "Dy": "8 O at 2.29 to 2.40 Å [DyO₈ triangular dodecahedron]", "C1 and C2": "1 H at 1.08 to 1.09 Å and 2 C at 1.37 to 1.39 Å (C–C–C 118 to 122°)", "C3": "1 H at 1.08 Å, 1 N at 1.34 Å and 1 C at 1.37 Å (N–C–C 121°)", "C4": "3 C (1 at 1.38, 1 at 1.43 and 1 at 1.47 Å)", "C5": "1 O at 1.26 Å, 1 N at 1.37 Å and 1 C at 1.43 Å", "C6, C7 and C8": "2 O at 1.25 to 1.28 Å (122 to 127° apart) and 1 C at 1.47 to 1.54 Å", "O1": "2 H at 0.98 Å (102° apart) and 1 Dy at 2.31 Å", "O2, O4, O5, O6, O7, O8 and O9": "1 C at 1.25 to 1.28 Å and 1 Dy at 2.29 to 2.40 Å", "O3": "2 H at 0.97 and 0.98 Å (103° apart)"}, "lowest_mixture_of_other_formulas": [{"formula": "NH4HCO3", "space_group": "Pccn", "share_of_atoms": 0.37, "formation_energy_eV_per_atom": -0.965, "structure_is_from": "the Materials Project"}, {"formula": "Dy2(CO3)3", "space_group": "I2_13", "share_of_atoms": 0.259, "formation_energy_eV_per_atom": -2.484, "structure_is_by_analogy": true}, {"formula": "C", "share_of_atoms": 0.204}, {"formula": "H2O", "space_group": "R-3", "share_of_atoms": 0.167, "formation_energy_eV_per_atom": -1.067, "structure_is_from": "the Materials Project"}], "energy_above_that_mixture_meV_per_atom": 113}, "measured": ["The calculation began from the structure of COD 2220760 (Huang et al., Acta Crystallographica E, 2009, doi:10.1107/S1600536809000580)."], "notes_on_the_results": {"notes": ["DFT reaches this structure both by itself and after a learned potential has taken the relaxation's first steps. No distortion of lower symmetry was looked for, except any that an order of spins or orbitals brings, so the crystal may be unstable against one.", "The strongest bonds, judged by their lengths, form layers and separate H₂O groups, and the shortest contact between those is H–O at 1.76 Å. That joins two of one kind of part, and not parts of different kinds. Between atoms other than H it is O–O at 2.66 Å.", "The formation energy is relative to N₂ molecules, H₂ molecules, hcp Dy (taken without spin, though weak 5d moments would lower it by about 20 meV per atom), graphite and O₂ molecules.", "No moments survive from a start with parallel spins.", "The band gap is indirect, from the zone-boundary point k = (0, 0, 0.5) to the zone-boundary point k = (0.5, 0, 0.5). The least direct gap lies at the zone-boundary point k = (0.5, 0, 0.5). Here k is in the reciprocal axes of the conventional cell."]}, "run_times": {"relaxation_and_ground_state": ["The learned potential PET-OMat, first guess at the structure, which DFT may not use (54 atoms): 22 s on 4 vCPUs (Intel Xeon).", "Our DFT code, r²SCAN+rVV10 single point, 2 runs (54 atoms, 18 k-points, spin-polarised): 10 to 15 s each on 16 vCPUs (AMD EPYC).", "Our DFT code, r²SCAN+rVV10 relaxation, 4 runs (54 atoms): from 16 s (12 k-points, 4 steps) to 36 s (18 k-points, 13 steps) on 16 vCPUs (AMD EPYC), summing to 1.8 min.", "Our DFT code, r²SCAN+rVV10 single point with band energies, 3 runs (54 atoms, 24 k-points): from 16 s (bands at 30 k-points) to 29 s (bands at 86 k-points) on 16 vCPUs (AMD EPYC), summing to 64 s.", "Together these used 53 vCPU-minutes."]}}